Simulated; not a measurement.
{"series": "Core levels after adsorption of the fluorocarbons on bare monoclinic ZrO₂(-111)", "what_changes": "the carbon frame", "about": "These values are gathered from the members' own records, and the series may have further members that aren't given here. A pair of members is compared in the methods that have both. The methods disagree on it if two put it in opposite orders, each by more than any stated margin, and it's otherwise too close to tell if one is within that margin. Signs are counted likewise. A percentage is null where the mean size is within the margin. Agreement between methods doesn't show that they're right.", "quantities": [{"quantity": "F 1s binding energy from the clean face's vacuum level, in eV", "methods_and_checks": ["Plane-wave PAW DFT in VASP 6.6.1, as the difference of total energies with and without a core hole, corrected on a surface for the hole's periodic images. Each functional takes the same structure, which r²SCAN+rVV10 in our DFT code relaxed, mostly from a learned potential's proposal. Each element's binding energies are tied to one measured line, so the functionals' agreement on their size shows little, and it's their changes between members that test them. The runs have a frozen core, and on our test molecules r²SCAN's 2p shifts of Al, Si, P and S were on average 6 to 7% larger than all-electron PySCF's, by up to 0.6 eV, and some metals' were off by as large a share or more. A small shift whose initial- and final-state parts nearly cancel can be off by a larger one. A member with unlike atoms of an element gives the sort that its note names. Unless the quantity names an element, that atom can be of another element from one member to the next, as the one that binds comes first. Outside metals each face has its own zero, its vacuum level, so a change of binding energy between faces includes that of their potentials, and spectra wouldn't show it as it stands. Members can differ in their site and coverage, and their own records have the known errors."], "members": [{"member": "CF4", "note": "1s of F in CF4, bonded to C, and to Zr of the surface; its sort is unchecked against measurements", "r²SCAN": 694.79, "HSE06": 694.82, "PBEsol": 694.62}, {"member": "C4F6", "note": "1s of F in C4F6, bonded to C, and to Zr of the surface; the mean of 1 at 690.66 and 2 at 691.77 in r²SCAN; its sort is unchecked against measurements", "r²SCAN": 691.4, "HSE06": 691.41, "PBEsol": 691.38}, {"member": "C4F8", "note": "1s of F in C4F8, bonded to C, and to Zr of the surface; its sort is unchecked against measurements", "r²SCAN": 694.14, "HSE06": 694.19, "PBEsol": 694.01}], "agreement": {"margin": 0.1, "all methods": {"on_each_member's_sign": {"agree": 3, "disagree": 0}, "on_each_pair's_order": {"agree": 3, "disagree": 0}}, "HSE06 against r²SCAN": {"on_each_member's_sign": {"agree": 3, "disagree": 0}, "on_each_pair's_order": {"agree": 3, "disagree": 0}, "mean_difference": 0.03, "mean_absolute_difference_as_percent_of_the_mean_size": 0.0, "mean_absolute_difference_in_changes_between_members_as_percent_of_their_mean_size": 1.2}, "PBEsol against r²SCAN": {"on_each_member's_sign": {"agree": 3, "disagree": 0}, "on_each_pair's_order": {"agree": 3, "disagree": 0}, "mean_difference": -0.107, "mean_absolute_difference_as_percent_of_the_mean_size": 0.0, "mean_absolute_difference_in_changes_between_members_as_percent_of_their_mean_size": 4.4}}}, {"quantity": "shift of the named atom's line from the free molecule's, in eV", "methods_and_checks": ["Plane-wave PAW DFT in VASP 6.6.1, as the difference of total energies with and without a core hole, corrected on a surface for the hole's periodic images. Each functional takes the same structure, which r²SCAN+rVV10 in our DFT code relaxed, mostly from a learned potential's proposal. Each element's binding energies are tied to one measured line, so the functionals' agreement on their size shows little, and it's their changes between members that test them. The runs have a frozen core, and on our test molecules r²SCAN's 2p shifts of Al, Si, P and S were on average 6 to 7% larger than all-electron PySCF's, by up to 0.6 eV, and some metals' were off by as large a share or more. A small shift whose initial- and final-state parts nearly cancel can be off by a larger one. A member with unlike atoms of an element gives the sort that its note names. Unless the quantity names an element, that atom can be of another element from one member to the next, as the one that binds comes first. Outside metals each face has its own zero, its vacuum level, so a change of binding energy between faces includes that of their potentials, and spectra wouldn't show it as it stands. Members can differ in their site and coverage, and their own records have the known errors."], "members": [{"member": "CF4", "note": "1s of F in CF4, bonded to C, and to Zr of the surface; counted from free CF4's F bonded to C; its sort is unchecked against measurements", "r²SCAN": -0.61, "HSE06": -0.6, "PBEsol": -0.71}, {"member": "C4F6", "note": "1s of F in C4F6, bonded to C, and to Zr of the surface; the mean of 1 at -3.06 and 2 at -2.48 in r²SCAN; counted from free C4F6's F bonded to C (the one at 693.71 eV in r²SCAN, 1.35 Å from its heavy neighbour) and free C4F6's F bonded to C (the mean of 2 such atoms, at 694.25 eV in r²SCAN, which lie from 693.71 to 694.79); its sort is unchecked against measurements", "r²SCAN": -2.67, "HSE06": -2.71, "PBEsol": -2.67}, {"member": "C4F8", "note": "1s of F in C4F8, bonded to C, and to Zr of the surface; counted from free C4F8's F bonded to C; its sort is unchecked against measurements", "r²SCAN": -0.59, "HSE06": -0.57, "PBEsol": -0.68}], "agreement": {"margin": 0.1, "all methods": {"on_each_member's_sign": {"agree": 3, "disagree": 0}, "on_each_pair's_order": {"agree": 2, "disagree": 0, "too_close_to_tell": 1}}, "HSE06 against r²SCAN": {"on_each_member's_sign": {"agree": 3, "disagree": 0}, "on_each_pair's_order": {"agree": 2, "disagree": 0, "too_close_to_tell": 1}, "mean_difference": -0.00333, "mean_absolute_difference_as_percent_of_the_mean_size": 1.8, "mean_absolute_difference_in_changes_between_members_as_percent_of_their_mean_size": 2.9}, "PBEsol against r²SCAN": {"on_each_member's_sign": {"agree": 3, "disagree": 0}, "on_each_pair's_order": {"agree": 2, "disagree": 0, "too_close_to_tell": 1}, "mean_difference": -0.0633, "mean_absolute_difference_as_percent_of_the_mean_size": 4.9, "mean_absolute_difference_in_changes_between_members_as_percent_of_their_mean_size": 4.8}}}, {"quantity": "C 1s binding energy from the clean face's vacuum level, in eV", "methods_and_checks": ["Plane-wave PAW DFT in VASP 6.6.1, as the difference of total energies with and without a core hole, corrected on a surface for the hole's periodic images. Each functional takes the same structure, which r²SCAN+rVV10 in our DFT code relaxed, mostly from a learned potential's proposal. Each element's binding energies are tied to one measured line, so the functionals' agreement on their size shows little, and it's their changes between members that test them. The runs have a frozen core, and on our test molecules r²SCAN's 2p shifts of Al, Si, P and S were on average 6 to 7% larger than all-electron PySCF's, by up to 0.6 eV, and some metals' were off by as large a share or more. A small shift whose initial- and final-state parts nearly cancel can be off by a larger one. A member with unlike atoms of an element gives the sort that its note names. Unless the quantity names an element, that atom can be of another element from one member to the next, as the one that binds comes first. Outside metals each face has its own zero, its vacuum level, so a change of binding energy between faces includes that of their potentials, and spectra wouldn't show it as it stands. Members can differ in their site and coverage, and their own records have the known errors."], "members": [{"member": "CF4", "note": "1s of C in CF4, bonded to 4 F; its own record has a doubt; its sort is unchecked against measurements. Its energy was slow to settle, probably as electrons drifted into a level that the hole pulls down, so every functional's value may include some or all of that transfer.", "HSE06": 301.57, "PBEsol": 300.83}, {"member": "C4F6", "note": "1s of C in C4F6, bonded to 2 C and F, and to Zr of the surface; its sort is unchecked against measurements", "r²SCAN": 291.03, "HSE06": 291.24, "PBEsol": 291.09}, {"member": "C4F8", "note": "1s of C in C4F8, bonded to 2 F and 2 C; its sort is unchecked against measurements", "r²SCAN": 296.7, "HSE06": 296.97, "PBEsol": 296.52}]}, {"quantity": "shift from the substrate's own line, of a surface atom that the species has changed, in eV", "methods_and_checks": ["Plane-wave PAW DFT in VASP 6.6.1, as the difference of total energies with and without a core hole, corrected on a surface for the hole's periodic images. Each functional takes the same structure, which r²SCAN+rVV10 in our DFT code relaxed, mostly from a learned potential's proposal. Each element's binding energies are tied to one measured line, so the functionals' agreement on their size shows little, and it's their changes between members that test them. The runs have a frozen core, and on our test molecules r²SCAN's 2p shifts of Al, Si, P and S were on average 6 to 7% larger than all-electron PySCF's, by up to 0.6 eV, and some metals' were off by as large a share or more. A small shift whose initial- and final-state parts nearly cancel can be off by a larger one. A member with unlike atoms of an element gives the sort that its note names. Unless the quantity names an element, that atom can be of another element from one member to the next, as the one that binds comes first. Outside metals each face has its own zero, its vacuum level, so a change of binding energy between faces includes that of their potentials, and spectra wouldn't show it as it stands. Members can differ in their site and coverage, and their own records have the known errors."], "members": [{"member": "CF4", "note": "3d5/2 of surface Zr bonded to 6 O, and to F of the species; its sort is unchecked against measurements", "r²SCAN": 0.2, "HSE06": 0.22, "PBEsol": 0.19}, {"member": "C4F6", "note": "3d5/2 of surface Zr bonded to 6 O, and to C and F of the species; its sort is unchecked against measurements", "r²SCAN": -0.29, "HSE06": -0.29, "PBEsol": -0.29}, {"member": "C4F8", "note": "3d5/2 of surface Zr bonded to 6 O, and to F of the species; its sort is unchecked against measurements", "r²SCAN": -0.04, "HSE06": -0.04, "PBEsol": -0.04}], "agreement": {"margin": 0.1, "all methods": {"on_each_member's_sign": {"agree": 2, "disagree": 0, "too_close_to_tell": 1}, "on_each_pair's_order": {"agree": 3, "disagree": 0}}, "HSE06 against r²SCAN": {"on_each_member's_sign": {"agree": 2, "disagree": 0, "too_close_to_tell": 1}, "on_each_pair's_order": {"agree": 3, "disagree": 0}, "mean_difference": 0.00667, "mean_absolute_difference_as_percent_of_the_mean_size": 3.8, "mean_absolute_difference_in_changes_between_members_as_percent_of_their_mean_size": 4.1}, "PBEsol against r²SCAN": {"on_each_member's_sign": {"agree": 2, "disagree": 0, "too_close_to_tell": 1}, "on_each_pair's_order": {"agree": 3, "disagree": 0}, "mean_difference": -0.00333, "mean_absolute_difference_as_percent_of_the_mean_size": 1.9, "mean_absolute_difference_in_changes_between_members_as_percent_of_their_mean_size": 2.0}}}]}